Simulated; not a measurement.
{"material": "amorphous P₀.₇Y₀.₃O₂.₂ on GaN", "family": "amorphous insulators on GaN and silicon carbide", "design": {"channel": "GaN", "host": "P", "guest": "Y", "share": 0.3, "nitrogen": 0}, "what": "one cell of amorphous P₀.₇Y₀.₃O₂.₂", "formula": "Y10O75P24", "method": "Quenched from the melt with the learned potential PET-MAD, which also gave the vibrations, and relaxed with its cell in r²SCAN (our DFT code). The gap with vibrations is from one snapshot, so its difference from the gap at rest is noisy. A gap is at Γ. It passes over one filled level for every 20 anions, and up to as many empty ones that are spread over fewer than ten atoms. The optical permittivity is from r²SCAN in VASP.", "check_against_measurements": {"summary": "Barriers for holes were compared with 18 photoemission values from three groups, mostly of simple oxides on GaN. A change of insulator within one group's values was 0.63 eV off, against 1.03 eV for predicting no change, but among the metal oxides alone it was hardly better than predicting no change. Barriers for electrons failed the same check (1.6 eV off, no better than no change), and oxynitrides, the interface's own dipole and the other properties are unchecked.", "properties": {"barrier for holes": {"bar": "missed, with an error in a change of 0.63 eV, where 0.5 was allowed and predicting no change gives 1.03", "least_change_taken_as_resolved": "0.65 eV"}}, "failed": {"barrier for electrons": "an error in a change of 1.63 eV, against a bar of 0.50 and 1.60 for predicting no change"}}, "known_limit": "Against 12 measured cases on GaN and SiC, ten of this method's conduction edges were within about 0.8 eV, as often high as low. MgO's was about 3 eV too low, and that of an oxide of Al and Ti 1.5 eV too high. So a change in the barrier for electrons between insulators was no better than predicting none.", "caveats": ["By our own rule, a cell is partly crystallised if its cations' strongest Bragg peak is over half a perfect crystal's. Glassy ones have 0.15 to 0.4 of it, and some lie between.", "The hybrid's gaps of these glasses can miss those of real films by about 2 eV either way. Silica's is 9.9 eV against a measured 8.9 (Afanas'ev and Stesmans, 2000), and MgO's barriers on GaN are 2.3 eV for holes and 0.1 for electrons, against a measured 1.2 and 2.8 (Supardan and colleagues, 2019)."], "quench_ps": 14.1, "partly_crystallised": false, "density_g_cm3": 2.862, "optical_permittivity_zz": 2.415, "gap_ev": {"r2scan": 5.761, "hse06": 6.866, "dielectric_dependent_pbe0": 9.29, "dielectric_dependent_pbe0_with_vibrations": 9.053}, "cations": {"P": {"anions_around": 4.0, "median_bond_angstrom": 1.547}, "Y": {"anions_around": 6.4, "median_bond_angstrom": 2.296}}, "largest_force_left_ev_angstrom": 0.027, "structure_from_learned_potential": {"lattice_angstrom": [[11.872, 0.0, 0.0], [0.0, 11.872, 0.0], [0.0, 0.0, 11.872]], "sites_fractional": [["O", 0.5369, 0.9337, 0.0373], ["O", 0.7443, 0.4737, 0.199], ["O", 0.0332, 0.2556, 0.1563], ["O", 0.1361, 0.2534, 0.3315], ["O", 0.7041, 0.069, 0.4323], ["O", 0.6375, 0.2767, 0.4371], ["O", 0.809, 0.9854, 0.6634], ["O", 0.2986, 0.8061, 0.7134], ["P", 0.28, 0.8346, 0.8363], ["O", 0.2304, 0.7428, 0.9077], ["P", 0.5521, 0.6537, 0.9672], ["O", 0.3554, 0.0432, 0.0063], ["O", 0.0561, 0.6712, 0.258], ["Y", 0.814, 0.5022, 0.0145], ["Y", 0.1811, 0.6417, 0.3985], ["O", 0.9334, 0.1469, 0.599], ["P", 0.5379, 0.8418, 0.1335], ["O", 0.8223, 0.9618, 0.2856], ["O", 0.795, 0.6507, 0.3151], ["O", 0.3513, 0.5004, 0.1165], ["P", 0.9148, 0.0124, 0.6045], ["P", 0.6361, 0.7567, 0.753], ["P", 0.8269, 0.0485, 0.3752], ["O", 0.7089, 0.254, 0.1411], ["O", 0.1555, 0.0262, 0.4614], ["O", 0.0773, 0.1887, 0.9628], ["P", 0.2601, 0.4976, 0.6656], ["O", 0.2094, 0.9448, 0.8359], ["O", 0.0157, 0.4673, 0.2348], ["O", 0.6043, 0.6567, 0.6875], ["P", 0.0348, 0.5764, 0.1692], ["O", 0.4212, 0.2509, 0.6145], ["O", 0.1799, 0.3838, 0.6599], ["O", 0.5024, 0.1108, 0.4778], ["Y", 0.8968, 0.7892, 0.2382], ["O", 0.5726, 0.3897, 0.6659], ["P", 0.1547, 0.9215, 0.3896], ["O", 0.8249, 0.1906, 0.7777], ["O", 0.8163, 0.3213, 0.6056], ["P", 0.8811, 0.7061, 0.8045], ["O", 0.8185, 0.9539, 0.9036], ["O", 0.0325, 0.366, 0.509], ["O", 0.504, 0.7291, 0.0699], ["Y", 0.5971, 0.3436, 0.2526], ["P", 0.4552, 0.3543, 0.6978], ["P", 0.9455, 0.6064, 0.6001], ["P", 0.8791, 0.2401, 0.6783], ["O", 0.641, 0.8354, 0.1986], ["O", 0.4182, 0.367, 0.2632], ["O", 0.4495, 0.6034, 0.916], ["Y", 0.2709, 0.5734, 0.9658], ["O", 0.2001, 0.1258, 0.1679], ["P", 0.4715, 0.1268, 0.6093], ["Y", 0.6891, 0.043, 0.8026], ["O", 0.6846, 0.1402, 0.9633], ["O", 0.0101, 0.5061, 0.667], ["O", 0.7447, 0.3449, 0.9563], ["O", 0.3756, 0.0476, 0.63], ["O", 0.0071, 0.9422, 0.0075], ["O", 0.8772, 0.193, 0.032], ["O", 0.0088, 0.6386, 0.4979], ["O", 0.7746, 0.7643, 0.7608], ["P", 0.2989, 0.8434, 0.219], ["P", 0.1597, 0.2366, 0.2091], ["O", 0.6369, 0.5104, 0.3715], ["O", 0.2528, 0.4923, 0.3095], ["O", 0.5693, 0.1545, 0.2857], ["O", 0.4205, 0.3367, 0.8141], ["O", 0.9247, 0.6162, 0.1131], ["O", 0.5098, 0.0416, 0.8607], ["O", 0.2338, 0.3356, 0.1616], ["P", 0.9917, 0.2586, 0.0237], ["Y", 0.1703, 0.0231, 0.0137], ["O", 0.8738, 0.163, 0.3502], ["O", 0.2903, 0.7286, 0.2706], ["O", 0.6421, 0.5778, 0.0105], ["O", 0.378, 0.4489, 0.635], ["O", 0.972, 0.3795, 0.9947], ["O", 0.3982, 0.8651, 0.8959], ["O", 0.6066, 0.8751, 0.727], ["Y", 0.2125, 0.9494, 0.6275], ["O", 0.5815, 0.1252, 0.6687], ["O", 0.2656, 0.9347, 0.3107], ["P", 0.0535, 0.3882, 0.6291], ["O", 0.2476, 0.5354, 0.7839], ["Y", 0.9636, 0.3283, 0.3395], ["O", 0.9467, 0.7878, 0.8808], ["O", 0.8289, 0.4513, 0.3914], ["O", 0.8241, 0.5761, 0.5932], ["O", 0.9604, 0.6999, 0.6962], ["O", 0.187, 0.8237, 0.473], ["P", 0.7446, 0.2341, 0.02], ["P", 0.8995, 0.8863, 0.9708], ["Y", 0.6949, 0.4468, 0.5461], ["P", 0.4461, 0.9805, 0.9473], ["O", 0.8962, 0.9889, 0.474], ["P", 0.3174, 0.4316, 0.2179], ["O", 0.2268, 0.573, 0.5711], ["O", 0.8606, 0.5937, 0.855], ["O", 0.1277, 0.5684, 0.0821], ["O", 0.8465, 0.8221, 0.0668], ["O", 0.0545, 0.8921, 0.3178], ["O", 0.2367, 0.8675, 0.1128], ["P", 0.7551, 0.5302, 0.3157], ["O", 0.022, 0.9596, 0.6434], ["O", 0.6091, 0.7432, 0.8871], ["P", 0.6045, 0.1553, 0.4057], ["O", 0.4306, 0.8703, 0.2064], ["O", 0.9963, 0.3041, 0.7127]]}, "structure_after_r2scan": {"lattice_angstrom": [[11.494, 0.189, 0.073], [0.189, 12.133, -0.243], [0.073, -0.243, 11.793]], "sites_fractional": [["O", 0.5286, 0.9183, 0.042], ["O", 0.7129, 0.4952, 0.2059], ["O", 0.0435, 0.2614, 0.1339], ["O", 0.1396, 0.2659, 0.3126], ["O", 0.7046, 0.0896, 0.4628], ["O", 0.6314, 0.2941, 0.4679], ["O", 0.8131, 0.0017, 0.696], ["O", 0.2966, 0.7886, 0.7018], ["P", 0.2775, 0.8164, 0.8268], ["O", 0.2251, 0.7316, 0.8988], ["P", 0.5418, 0.645, 0.9476], ["O", 0.3775, 0.0443, 0.956], ["O", 0.0429, 0.6609, 0.2537], ["Y", 0.805, 0.5004, 0.0143], ["Y", 0.1821, 0.6501, 0.3816], ["O", 0.9163, 0.1572, 0.6061], ["P", 0.5438, 0.8232, 0.1261], ["O", 0.8019, 0.9556, 0.3136], ["O", 0.7869, 0.6503, 0.3377], ["O", 0.3515, 0.5047, 0.0922], ["P", 0.915, 0.0264, 0.6243], ["P", 0.6325, 0.7223, 0.7365], ["P", 0.8245, 0.0472, 0.3967], ["O", 0.7688, 0.2608, 0.192], ["O", 0.1549, 0.0207, 0.466], ["O", 0.0903, 0.1912, 0.9379], ["P", 0.2593, 0.4999, 0.6376], ["O", 0.2111, 0.9298, 0.8287], ["O", 0.9912, 0.4633, 0.2115], ["O", 0.6296, 0.6015, 0.7029], ["P", 0.0176, 0.5729, 0.1586], ["O", 0.402, 0.2517, 0.6727], ["O", 0.1878, 0.3853, 0.614], ["O", 0.4978, 0.137, 0.5108], ["Y", 0.8775, 0.7852, 0.2492], ["O", 0.5683, 0.3788, 0.7145], ["P", 0.156, 0.9177, 0.3907], ["O", 0.8414, 0.2164, 0.8004], ["O", 0.8106, 0.342, 0.6342], ["P", 0.8788, 0.7059, 0.8041], ["O", 0.8026, 0.9479, 0.9295], ["O", 0.0136, 0.3507, 0.4901], ["O", 0.4996, 0.7179, 0.059], ["Y", 0.6064, 0.3524, 0.2775], ["P", 0.4404, 0.3679, 0.731], ["P", 0.9477, 0.6076, 0.5909], ["P", 0.8829, 0.2575, 0.6913], ["O", 0.6595, 0.8097, 0.1743], ["O", 0.4296, 0.3816, 0.2408], ["O", 0.4353, 0.6061, 0.892], ["Y", 0.2592, 0.5542, 0.9383], ["O", 0.2214, 0.1375, 0.1486], ["P", 0.4683, 0.1366, 0.6452], ["Y", 0.7092, 0.0765, 0.8413], ["O", 0.6813, 0.1434, 0.0248], ["O", 0.0108, 0.502, 0.6454], ["O", 0.7268, 0.3403, 0.0063], ["O", 0.3779, 0.0513, 0.6546], ["O", 0.0173, 0.964, 0.9713], ["O", 0.8872, 0.1899, 0.0222], ["O", 0.0159, 0.6451, 0.4936], ["O", 0.7685, 0.759, 0.7515], ["P", 0.3041, 0.8471, 0.2075], ["P", 0.1722, 0.2465, 0.1909], ["O", 0.6238, 0.5192, 0.3978], ["O", 0.252, 0.5008, 0.2875], ["O", 0.5706, 0.17, 0.3134], ["O", 0.3765, 0.387, 0.8398], ["O", 0.9016, 0.6216, 0.1119], ["O", 0.5592, 0.9747, 0.8487], ["O", 0.2437, 0.3415, 0.1409], ["P", 1.0, 0.2593, 0.003], ["Y", 0.1878, 0.031, 0.9948], ["O", 0.8857, 0.1471, 0.3622], ["O", 0.274, 0.7344, 0.2412], ["O", 0.6303, 0.5624, 0.9838], ["O", 0.3872, 0.4495, 0.6363], ["O", 0.9665, 0.3735, 0.9713], ["O", 0.4006, 0.8445, 0.8863], ["O", 0.5726, 0.8051, 0.6716], ["Y", 0.2224, 0.9443, 0.6287], ["O", 0.5804, 0.1345, 0.7061], ["O", 0.2646, 0.9348, 0.3038], ["P", 0.0534, 0.3842, 0.6035], ["O", 0.2198, 0.5434, 0.7512], ["Y", 0.9452, 0.3179, 0.3128], ["O", 0.9424, 0.7921, 0.877], ["O", 0.8153, 0.442, 0.3814], ["O", 0.8235, 0.5822, 0.5781], ["O", 0.9649, 0.6917, 0.6972], ["O", 0.2009, 0.8236, 0.4682], ["P", 0.758, 0.2345, 0.0636], ["P", 0.9116, 0.895, 0.9723], ["Y", 0.6766, 0.4624, 0.579], ["P", 0.4632, 0.9523, 0.9278], ["O", 0.8911, 0.9877, 0.4972], ["P", 0.3227, 0.4408, 0.1946], ["O", 0.2473, 0.5682, 0.5371], ["O", 0.8589, 0.6001, 0.859], ["O", 0.1101, 0.5624, 0.0654], ["O", 0.8976, 0.8414, 0.0834], ["O", 0.0513, 0.883, 0.3249], ["O", 0.2657, 0.8884, 0.0963], ["P", 0.7398, 0.5364, 0.329], ["O", 0.031, 0.9837, 0.6605], ["O", 0.6034, 0.7317, 0.8729], ["P", 0.6021, 0.1747, 0.4356], ["O", 0.445, 0.8503, 0.2175], ["O", 0.0121, 0.3091, 0.7013]]}, "run_times": ["r²SCAN and HSE06 on the channel's crystal in our DFT code (4 atoms): 11 s on 16 vCPUs (Intel Xeon).", "melt, quench and vibrations of the glass with PET-MAD, 6 runs (109 atoms): 1,951 to 2,861 s each on 4 vCPUs (AMD EPYC).", "r²SCAN relaxation of the glass in our DFT code, 6 runs (109 atoms): 300 to 1,127 s each on 16 vCPUs (AMD EPYC, Intel Xeon).", "levels of the glass in our DFT code, once with HSE06 and twice with dielectric-dependent PBE0, 6 runs (109 atoms): 216 to 643 s each on 16 vCPUs (AMD EPYC, Intel Xeon).", "melt and quench of the insulator on the channel with PET-MAD, 10 runs (292 atoms): 1,308 to 1,960 s each on 16 vCPUs (AMD EPYC).", "r²SCAN relaxation of the stack in our DFT code, 10 runs (382 atoms): 491 to 900 s each on 16 vCPUs (AMD EPYC, Intel Xeon)."]}